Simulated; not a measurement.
{"formula": "Ca2Au7Sn", "space_group": "P-4m2", "property": "Mössbauer parameters", "of": {"nucleus": "119Sn"}, "method": {"name": "r²SCAN", "program": "dft", "known_error": "In our tests its isomer shifts missed 27 measured ones by 0.12 mm/s on average, and its splittings were typically a quarter off, and too large for tin(II)."}, "notes": ["The parameters are for atoms at rest. Velocities are for the γ ray of 23.87 keV. The splitting has the sign of eQVzz, for the excited level's tabulated quadrupole moment Q of −132 mb (Stone, IAEA, INDC(NDS)-0833, 2021).", "The isomer shift is against CaSnO₃ or SnO₂, from the density at the nucleus by a straight line that is fitted to the measured shifts of 27 sites. How well it ranks similar crystals hasn't been tested.", "Spin–orbit coupling is left out, which can move the gradients at and beside Au and Sn. In our tests it moved some heavy elements' by next to nothing, and Bi's in Bi₂Se₃ by over half."], "values": {"sites": {"Sn": {"isomer_shift_mm_per_s": 2.05, "quadrupole_splitting_mm_per_s": 0.63, "Vzz_1e21_V_per_m2": -7.57, "asymmetry": 0, "Vzz_axis": "along c"}}}, "structure": {"cell": {"a": 4.049, "c": 13.296}, "sites": [["Ca", "2g", 0, 0.5, 0.2424], ["Au", "1a", 0, 0, 0], ["Au", "1b", 0.5, 0.5, 0], ["Au", "1c", 0.5, 0.5, 0.5], ["Au", "2g", 0, 0.5, 0.6527], ["Au", "2g", 0, 0.5, 0.8521], ["Sn", "1d", 0, 0, 0.5]], "relaxed_in": "r²SCAN", "starting_structure": "a calculated one from the Alexandria database"}, "ground_state": {"method": "r²SCAN", "program": "dft", "energy_above_hull_meV_per_atom": 45, "magnetic_order": "none"}, "notes_on_the_results": {"notes": ["At Sn, a coarser mesh of k-points changes the quadrupole splitting by 0.03 mm/s.", "By Löwdin's projections, Sn's valence shell holds 1.66 s and 2.95 p electrons, of which the p orbital along the axis of Vzz holds 1.09 electrons, and the two across it 0.93 each on average. These counts move charge from anions to cations, so they compare only between sites with like neighbours, and to about 0.03 electron. In our tests an imbalance of under 0.2 electron followed the gradient poorly. In a few test crystals an s electron was worth about +3.6 mm/s of shift, and a p electron −0.4."]}, "run_times": {"this_property": ["r²SCAN single point with electric field gradients, 2 runs (10 atoms): 22 s (864 k-points) and 26 s (1,800 k-points) on 16 vCPUs.", "r²SCAN single point (10 atoms, 392 k-points): 41 s on 4 vCPUs (AMD EPYC).", "Together these used 16 vCPU-minutes."]}}